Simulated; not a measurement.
{"formula": "LaBi3", "space_group": "Pm-3m", "property": "relaxed structure and formation energy", "method": {"name": "r²SCAN+rVV10", "program": "our DFT code"}, "notes": ["A learned potential took the relaxation's first steps, and DFT finished it. No distortion of lower symmetry was looked for, except any that an order of spins or orbitals brings, so the crystal may be unstable against one.", "The values with spin–orbit coupling rest on a further run, with no atom moved. All the others leave it out. In our tests on six compounds, our DFT code and VASP differed by 0.01 eV per atom on average in the coupling's effect on the formation energy.", "The hull is built from a list of measured and predicted phases of these elements, in the same method. Most of those were relaxed by a learned potential and then loosely by DFT, which in a few left the potential's cell as it was.", "Without spin–orbit coupling, which lowers free atoms of Tl, Pb, Bi and Po, the cohesive energy is too high.", "The states at the Fermi level are averaged over about 0.1 eV.", "The formation energy is relative to double hcp La and rhombohedral Bi.", "The relaxed crystal is itself among the listed phases, one from the Materials Project."], "values": {"formation_energy_eV_per_atom": -0.637, "energy_above_hull_meV_per_atom": 28, "cohesive_energy_eV_per_atom": 3.6, "band_gap_eV": 0.0, "states_at_fermi_level_per_eV_per_atom": 0.54, "unenhanced_sommerfeld_coefficient_mJ_per_K2_per_mol_of_atoms": 1.28, "density_g_per_cm3": 10.32, "volume_Å3_per_atom": 30.81, "magnetic_order": "none", "formation_energy_with_spin_orbit_eV_per_atom": -0.623, "band_gap_with_spin_orbit_eV": 0.0, "states_at_fermi_level_with_spin_orbit_per_eV_per_atom": 0.64, "dimensions_of_bonding": 3, "is_polar": false, "nearest_neighbours_Å": {"La–Bi": 3.52}, "neighbours": {"La": "12 Bi at 3.52 Å [cuboctahedron]", "Bi": "4 La at 3.52 Å and 8 Bi at 3.52 Å [cuboctahedron]"}, "lowest_mixture_of_other_formulas": [{"formula": "LaBi2", "space_group": "C2/m", "share_of_atoms": 0.75, "formation_energy_eV_per_atom": -0.887, "structure_is_from": "our own calculations"}, {"formula": "Bi", "share_of_atoms": 0.25}], "energy_above_that_mixture_meV_per_atom": 28}, "structure": {"cell": {"a": 4.976}, "sites": [["La", "1a", 0, 0, 0], ["Bi", "3c", 0, 0.5, 0.5]], "relaxed_in": "r²SCAN+rVV10", "before_relaxation": {"source": "a calculated one from the Materials Project", "space_group": "Pm-3m", "cell": {"a": 5.012}, "sites": [["La", "1a", 0, 0, 0], ["Bi", "3c", 0, 0.5, 0.5]]}}, "notes_on_the_results": {"notes": ["Another structure of this formula, one built by analogy with a form of PrBi₃, in space group I4/mmm, lies 28 meV per atom above the crystal.", "No moments survive from a start with parallel spins."], "on_the_method": {"known_error": "On compounds with a large volume per atom in our tests, it missed measured formation enthalpies by 0.06 eV per atom and volumes by 1.7% on average. Its competing phases and elements may have used any of our builds. Put on one zero, their energies agreed within 0.13 meV per atom in nine of ten, but about one magnetic run in fifty ended in another state."}}, "run_times": {"relaxation_and_ground_state": ["Our DFT code, r²SCAN+rVV10 single point, 3 runs (4 atoms): from 4 s (256 k-points, light settings) to 6 s (5×5×5 k-mesh, spin-polarised) on 4 vCPUs (AMD EPYC), summing to 15 s.", "Our DFT code, r²SCAN+rVV10 relaxation (4 atoms, 500 k-points, 4 steps): 9 s on 4 vCPUs (AMD EPYC).", "Our DFT code, r²SCAN+rVV10 relaxation (4 atoms, 2,048 k-points, 4 steps): 8 s on 16 vCPUs (AMD EPYC).", "Our DFT code, r²SCAN+rVV10 single point with band energies (4 atoms, 500 k-points, bands at 100 k-points): 9 s on 4 vCPUs (AMD EPYC).", "Our DFT code, r²SCAN+rVV10 single point with density of states (4 atoms, 1,024 k-points): 9 s on 4 vCPUs (AMD EPYC).", "Our DFT code, r²SCAN+rVV10+SOC single point with density of states (4 atoms, 1,024 k-points): 8 s on 16 vCPUs (AMD EPYC).", "Together these used 7.1 vCPU-minutes."]}}